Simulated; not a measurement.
{"formula": "TlCu3Se2", "space_group": "C2/m", "property": "effective masses", "method": {"name": "r²SCAN without spin–orbit coupling or phonons, as the bare bands' conductivity masses, averaged over each edge's carriers at 300 K", "program": "The DFT code and BoltzTraP2 26.3.1"}, "notes": ["A carrier's mass is the harmonic mean over directions.", "The distance to the next band is the least at one k-point, among the states within 0.1 eV of the edge.", "Spin–orbit coupling on its heavy atoms can change the masses markedly.", "Coordinates of k are in the reciprocal axes of the conventional cell.", "The remaining notes are on the crystal's structure and ground state.", "The ground state's two gaps alone don't show whether spin–orbit coupling has inverted the bands.", "r²SCAN puts Cu's and Ag's filled d levels too high, so such a compound's gap is typically 0.6 to 1.1 eV too narrow, and can close.", "With spin–orbit coupling a gap in r²SCAN is usually too narrow, unless the bands are inverted, so it needn't be nearer the real one than the gap without."], "caution": "Some of these results are doubtful; see the notes after them.", "structure": {"cell": {"a": 14.901, "b": 3.908, "c": 8.649, "beta": 110.33}, "sites": [["Tl", "4i", 0.1386, 0, 0.0481], ["Cu", "4i", 0.057, 0, 0.4111], ["Cu", "4i", 0.3127, 0, 0.5472], ["Cu", "4i", 0.4195, 0, 0.3754], ["Se", "4i", 0.1925, 0, 0.674], ["Se", "4i", 0.4732, 0, 0.774]], "relaxed_in": "r²SCAN", "starting_structure": "a calculated one from the Materials Project"}, "values": {"electron_mass_mₑ": 0.36, "electron_masses_by_direction_mₑ": {"at 13° from the normal to the bc plane": 0.27, "along b": 0.32, "at 13° from c": 0.65}, "electron_density_of_states_mass_mₑ": 0.74, "effective_density_of_conduction_states_at_300_K_per_cm3": 1.6e+19, "conduction_bottom_at": "near k = (0, 0.4, 0)", "distance_to_the_next_conduction_band_eV": 0.53, "hole_mass_mₑ": 0.5, "hole_masses_by_direction_mₑ": {"along b": 0.18, "at 10° from c": 2.9, "at 10° from the normal to the bc plane": 6.1}, "hole_density_of_states_mass_mₑ": 1.7, "effective_density_of_valence_states_at_300_K_per_cm3": 5.6e+19, "valence_top_at": "zone-boundary point k = (0, 0, 0.5)", "distance_to_the_next_valence_band_eV": 0.01}, "ground_state": {"method": "r²SCAN", "program": "dft", "energy_above_hull_meV_per_atom": 20, "magnetic_order": "none"}, "notes_on_the_results": {"notes": ["The gap of these bands, 0.28 eV, is well under HSE06's with spin–orbit coupling, 0.62, so a light band's mass is probably too light."], "on_the_method": {"known_error": "These bands' gap is far from HSE06's, which our tests don't cover, and a light band's mass can then be off by a factor of two or more."}}, "run_times": {"this_property": ["r²SCAN single point with band energies, 6 runs (12 atoms, 108 k-points): from 11 s (bands at 64 k-points) to 24 s (bands at 320 k-points) on 16 vCPUs (AMD EPYC), summing to 1.8 min.", "r²SCAN single point with band energies (12 atoms, 108 k-points, bands at 1 k-point): 18 s on 4 vCPUs (AMD EPYC).", "BoltzTraP2, band interpolation and Boltzmann transport (12 atoms, 5 bands, 661 irreducible k-points): 40 s on 4 vCPUs (AMD EPYC).", "Together these used 33 vCPU-minutes."]}}